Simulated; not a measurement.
{"formula": "MgHgS2", "space_group": "R3m", "property": "surface energy and band edges", "of": {"face": "(0 1 -1 5)", "terminations": ["S, with Mg at 0.42 Å beneath it as cut", "Hg, with S at 0.26 Å beneath it as cut"]}, "method": {"name": "r²SCAN on a slab", "program": "dft"}, "notes": ["The cut breaks 5.5 Mg–S (2.45 to 2.47 Å) and 2.7 Hg–S (2.55 Å) bonds per nm², for the two new faces together.", "The slab's two sides differ, so its energy and stress are their means, and any pair of numbers is in the order of the terminations.", "The slab is bare and stoichiometric. A learned potential (PET-OMat) chose its cut.", "The values leave out spin–orbit coupling."], "caution": "Some of these results are doubtful; see the notes after them.", "structure": {"cell": {"a": 4.107, "c": 19.958}, "sites": [["Mg", "3a", 0, 0, 0], ["Hg", "3a", 0, 0, 0.4967], ["S", "3a", 0, 0, 0.3685], ["S", "3a", 0, 0, 0.8772]], "relaxed_in": "r²SCAN", "starting_structure": "a calculated one from the Alexandria database", "slab": {"atoms": 32, "thickness_A": 21.2, "surface_cell": {"a": 4.11, "b": 9.14, "gamma": 77.0}}}, "values": {"mean_surface_energy_J_per_m2": null, "ionisation_energy_eV": null, "electron_affinity_eV": null}, "ground_state": {"method": "r²SCAN", "program": "dft", "energy_above_hull_meV_per_atom": 40, "magnetic_order": "none"}, "notes_on_the_results": {"notes": ["As cut, the slab seems to have an electric field inside, from a polar cut or from charge that passes between its sides, and it wasn't relaxed. Another termination of this face needn't have one. Such a field tilts a slab's levels, and makes its energy depend on its thickness. So its figures are unreliable, and none is given as a value.", "The remaining notes are on the crystal's structure and ground state.", "Another structure of this formula, one from Alexandria in space group Pna2_1, lies 5 meV per atom below the crystal.", "Without spin–orbit coupling, a narrow gap in r²SCAN of a compound of Sb, Te, Hg or Tl can be too wide as well as too narrow."], "on_the_method": {"known_error": "None applies, since it gives no value."}}, "run_times": {"this_property": ["The learned potential PET-OMat, first guess at the structure, which DFT may not use (4 atoms): 12 s on 4 vCPUs (AMD EPYC).", "The learned potential PET-OMat, screening and relaxations of candidate slabs, 4 runs (at most 128 atoms): from 27 s (1 face) to 3.4 min (12 faces) on 16 vCPUs (AMD EPYC), summing to 5.8 min.", "r²SCAN relaxation in a fixed cell, 8 runs (cell with vacuum): from 22 s (28 atoms, 8 k-points, 4 steps) to 95 s (56 atoms, 4 k-points, 17 steps) on 16 vCPUs (AMD EPYC), summing to 5.5 min.", "r²SCAN single point, 11 runs: from 5 s (4 atoms, 108 k-points) to 64 s (4 atoms, 2,100 k-points) on 4 vCPUs (AMD EPYC), summing to 5.2 min.", "r²SCAN single point, 13 runs (cell with vacuum): from 14 s (40 atoms, 4 k-points) to 1.7 min (32 atoms, 84 k-points) on 16 vCPUs, summing to 8.1 min.", "r²SCAN single point with band energies, 4 runs (cell with vacuum): from 51 s (40 atoms, 9 k-points, bands at 20 k-points) to 1.7 min (56 atoms, 9 k-points, bands at 20 k-points) on 16 vCPUs (AMD EPYC), summing to 4.7 min.", "r²SCAN single point with band energies, 2 runs (4 atoms, bands at 1 k-point): 5 s (108 k-points) and 6 s (196 k-points) on 4 vCPUs (AMD EPYC).", "HSE06 single point (4 atoms, 196 k-points): 9 s on 16 vCPUs (AMD EPYC).", "HSE06 single point, 4 runs (cell with vacuum): from 27 s (28 atoms, 4 k-points) to 81 s (40 atoms, 4 k-points) on 16 vCPUs (AMD EPYC), summing to 3.6 min.", "Together these used 7.8 vCPU-hours.", "These runs were for 6 cuts of its faces together."]}}